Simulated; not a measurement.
{"material": "amorphous Si₂N₂O", "defect": "Ag in place of Si", "method": "These results are calculated by density functional theory, in the hybrid HSE06 unless a key names another functional. The film is modelled by 6 periodic cells, with no surface, which were chosen from 32 for a low energy, a wide gap and few dangling bonds. First the learned potential PET-MAD-S 1.6 quenched 1 from the melt at about 60 K/ps, with springs to keep hot anions from pairing; learned NEP potentials quenched 5 from the melt at about 4 K/ps and a chosen density, with springs against gas molecules, and the learned PET-MAD-S 1.6 annealed those. r²SCAN then aged each by keeping whichever of over 100 local disturbances lowered it, and r²SCAN+rVV10 relaxed it to zero stress. Plain r²SCAN then relaxed its atoms once more. Each site is a random Si atom of a cell. The film only relaxes about the defect, and isn't melted or annealed with it, so an impurity that was there during growth may be bonded otherwise. Our plane-wave PAW DFT code relaxed each charge at fixed volume and spin, first in r²SCAN (500 eV) from distorted starts and from the neighbouring charges' structures, and then in HSE06 (450 eV) from the best of those, at the k-point (¼, ¼, ¼), with Γ too for the band edges. Spin–orbit coupling and zero-point motion are left out. Charged cells have Kumagai and Oba's correction, and vertical levels that of Gake et al., both in our own code, with the film's dielectric constants from perturbation theory in r²SCAN, at Γ in one to three of its cells.", "known_error": "In our tests, mostly on vacancies, H and main-group guests in oxides and nitrides, a site's thermodynamic level in HSE06 moved by 0.05 eV in VASP at the same structures (root mean square), by 0.2 in a cell four times as large, and by 0.2 with 60% more starts, which moved a mean of six sites by 0.1. Most hardly moved, and a few by 1 eV or more. Those starts moved HSE06's vertical levels by 0.4 eV, and formation energies in both HSE06 and r²SCAN by 0.2, apart from two sites in Si₃N₄. Where we compared them, HSE06's gaps of such cells lay from about 1.5 eV under measured ones (SiO₂ and AlN) to about 1 over (Nb₂O₅), so whether a level near an edge is in a real film's gap isn't settled.", "check_against_measurements": "We found no measured level of an identified defect in an amorphous nitride. In HSE06, eleven vertical levels in amorphous oxides were 0.9 eV from measured absorption, photoemission and detrapping energies (root mean square), which misses our bar of 0.6, though an absorption also has the attraction that these leave out. The error in a change was 1.2 eV, against 2.1 for predicting none. HSE06's thermodynamic levels in two silicate glasses failed against redox potentials in melts: under 80% of pairs were in order, and changes were worse than predicting none. A melt compensates each charge and these cells don't, and the errors follow the defect's charge, by about 1 eV for each unit.", "definitions": "A level is the Fermi level at which two relaxed charges are equal in energy, whatever barrier lies between them. A vertical level keeps the atoms of its first charge, and has no attraction between electron and hole. Each method's edges are its own highest filled and lowest empty levels of the same cell with nothing added. They can be tail states, and they and the film's own traps can lie on the miscoordinated atoms that a fast quench leaves. U is the level at which a charge gains an electron less that at which it loses one. It is given only at sites where every carrier is on or beside the defect, and the spin on the Ag changes in both steps with no bond between anions made or broken, so its mean needn't be the difference of the mean levels. A carrier counts as spread if under about half of it lies in a sphere of 15 atoms' volume. So small a cell can't hold a shallow, hydrogen-like state. A state with no unpaired electron is spin-restricted. Each method has its own state of each charge, which is the lowest that it found, except that one with a spread carrier has to be 0.7 eV lower to count, and one with a carrier trapped elsewhere 0.5 eV. Charges that weren't tried can be lower, as the film itself can trap further carriers. A bond is any contact within 0.45 Å of the covalent radii's sum that no third atom bridges at over 80°. Formation energies have the Fermi level at the method's own valence edge, and exchange atoms with fcc Ag and Si. They leave out what the glass itself gained, where undoing the defect shows a gain. If the Ag held all the change, its formal valence would be the charge plus 4. An atom's spin or share is that in its Voronoi cell.", "charges_tried": ["0", "−1", "−2"], "charges_left_out_as_too_large_for_the_cell": ["−3"], "site": "4 of 6", "place_angstrom": [7.34, 8.14, 6.09], "bonds_of_the_Si_that_was_there_in_r2scan": "N at 1.60, O at 1.64, N at 1.67, O at 1.97 Å", "the_host_cells_atoms_by_number_of_bonds_in_r2scan": {"N": {"2": 1, "3": 42, "4": 1}, "O": {"2": 21, "3": 1}, "Si": {"4": 43, "5": 1}}, "structure_before_relaxing_made_from_the_r2scan_host": {"lattice_angstrom": [[10.914, -0.054, 0.13], [-0.053, 10.966, 0.241], [0.13, 0.241, 10.804]], "positions_angstrom": {"N1": [7.07, 7.89, 7.65], "N2": [8.35, 8.56, 3.06], "N3": [9.15, 5.31, 3.82], "N4": [4.66, 2.95, 1.29], "N5": [0.16, 7.31, 9.92], "N6": [0.18, 7.77, 3.77], "N7": [9.4, 1.36, 2.13], "N8": [4.72, 7.59, 9.45], "N9": [7.15, 4.11, 5.3], "N10": [1.96, 6.48, 0.44], "N11": [10.13, 6.5, 1.86], "N12": [2.48, 6.41, 8.42], "N13": [0.32, 10.53, 9.38], "N14": [7.04, 9.57, 5.29], "N15": [10.69, 0.41, 7.08], "N16": [4.58, 2.88, 9.33], "N17": [0.65, 8.8, 1.21], "N18": [1.11, 5.06, 3.79], "N19": [4.57, 0.67, 7.57], "N20": [6.7, 1.43, 5.86], "N21": [6.26, 9.37, 9.93], "N22": [10.74, 10.15, 3.73], "N23": [9.74, 8.45, 8.15], "N24": [2.72, 9.41, 2.91], "N25": [6.81, 4.29, 10.28], "N26": [9.08, 0.67, 4.9], "N27": [0.22, 2.04, 4.36], "N28": [8.83, 8.58, 10.92], "N29": [4.14, 2.86, 6.56], "N30": [2.09, 1.67, 8.58], "N31": [4.63, 4.91, 4.65], "N32": [6.81, 4.12, 2.55], "N33": [9.22, 5.74, 6.67], "N34": [9.28, 2.9, 6.58], "N35": [4.42, 7.42, 1.33], "N36": [1.86, 0.17, 0.3], "N37": [9.03, 4.03, 0.93], "N38": [4.16, 11.0, 5.42], "N39": [3.83, 0.69, 2.48], "N40": [4.1, 5.25, 10.42], "N41": [7.07, 0.14, 3.15], "N42": [5.15, 9.08, 3.41], "N43": [2.75, 3.19, 3.56], "N44": [4.99, 5.14, 7.8], "O45": [4.12, 9.87, 0.55], "O46": [9.26, 8.27, 5.68], "O47": [2.71, 5.19, 6.16], "O48": [7.08, 1.91, 0.96], "O49": [8.5, 10.62, 9.13], "O50": [2.2, 10.32, 7.25], "O51": [0.53, 4.55, 7.42], "O52": [0.39, 3.21, 2.02], "O53": [0.66, 7.03, 6.59], "O54": [3.16, 6.91, 3.8], "O55": [2.4, 3.08, 10.89], "O56": [7.64, 10.5, 0.95], "O57": [7.62, 6.35, 1.67], "O58": [9.33, 3.99, 8.99], "O59": [6.92, 3.19, 7.84], "O60": [5.27, 2.46, 3.88], "O61": [7.24, 6.82, 5.12], "O62": [8.61, 6.26, 9.69], "O63": [4.64, 9.01, 7.33], "O64": [10.91, 2.27, 10.65], "O65": [2.31, 8.95, 9.78], "O66": [3.49, 5.1, 2.18], "Si67": [10.14, 1.57, 5.9], "Si68": [4.92, 8.69, 10.79], "Si69": [10.18, 0.81, 3.57], "Si70": [3.12, 10.66, 1.51], "Si71": [9.83, 4.28, 7.47], "Si72": [10.1, 2.67, 1.21], "Si73": [4.06, 10.4, 3.85], "Si74": [8.49, 4.71, 10.17], "Si75": [4.24, 4.56, 6.29], "Si76": [5.95, 3.99, 4.05], "Si77": [0.45, 7.12, 0.78], "Si78": [3.76, 2.05, 8.1], "Si79": [3.02, 5.13, 3.75], "Si80": [7.46, 0.29, 4.84], "Si81": [9.49, 7.61, 9.65], "Si82": [1.08, 3.31, 3.5], "Si83": [1.27, 9.93, 10.63], "Si84": [4.96, 1.43, 6.0], "Si85": [6.85, 9.4, 3.58], "Si86": [3.91, 3.59, 10.72], "Si87": [3.82, 10.33, 7.02], "Si88": [7.53, 2.85, 6.39], "Si89": [4.01, 2.37, 2.79], "Si90": [1.83, 7.37, 9.63], "Si91": [4.12, 6.09, 8.93], "Si92": [8.19, 5.49, 5.26], "Si93": [9.91, 10.19, 8.44], "Si94": [7.82, 0.76, 1.75], "Si95": [9.74, 8.76, 4.12], "Si96": [0.96, 9.08, 2.88], "Si97": [5.79, 8.5, 8.45], "Si98": [8.3, 4.97, 2.28], "Si99": [8.69, 7.56, 1.66], "Si100": [5.88, 3.93, 8.82], "Si101": [3.5, 6.02, 0.91], "Si102": [1.57, 5.78, 7.13], "Si103": [6.31, 3.32, 1.07], "Si104": [1.55, 1.88, 10.25], "Si105": [3.93, 7.98, 2.88], "Si106": [10.0, 7.32, 6.88], "Si107": [7.79, 9.88, 10.4], "Si108": [1.26, 0.34, 7.84], "Si109": [10.73, 6.05, 3.49], "Ag110": [7.34, 8.14, 6.09]}}, "gap_in_hse06_ev": 4.78, "gap_in_r2scan_ev": 3.81, "levels": [{"charges": "0/−1", "above_valence_edge_in_hse06_ev": 2.63, "below_conduction_edge_in_hse06_ev": 2.15, "above_valence_edge_in_r2scan_ev": 1.88, "notes_on_hse06": ["Here the spin changes on the atoms beside the Ag, and hardly on the Ag itself."]}, {"charges": "−1/−2", "above_valence_edge_in_hse06_ev": 3.1, "below_conduction_edge_in_hse06_ev": 1.68, "above_valence_edge_in_r2scan_ev": 2.4}], "vertical_levels": [{"from_charge": "0", "to_charge": "−1", "above_valence_edge_in_hse06_ev": 3.86, "below_conduction_edge_in_hse06_ev": 0.92}, {"from_charge": "−1", "to_charge": "0", "above_valence_edge_in_hse06_ev": 1.67, "below_conduction_edge_in_hse06_ev": 3.1}, {"from_charge": "−1", "to_charge": "−2", "above_valence_edge_in_hse06_ev": 4.11, "below_conduction_edge_in_hse06_ev": 0.67}, {"from_charge": "−2", "to_charge": "−1", "above_valence_edge_in_hse06_ev": 1.99, "below_conduction_edge_in_hse06_ev": 2.79}], "states_in_hse06": [{"charge": "0", "unpaired_electrons": 1, "carriers": "on or beside the defect", "lowest_of_the_charges_tried_at_fermi_levels": "below 2.63 eV", "formation_energy_in_r2scan_ev": 6.68, "bonds_of_the_added_Ag": "N at 2.14, Si at 2.31, Si at 2.44 Å", "new_bonds_between_anions": ["N1–N14 at 1.16 Å"], "atoms_with_most_spin": [{"atom": "N14", "spin": 0.48, "from_the_added_atom_angstrom": 2.1, "bonds": "N at 1.16, Ag at 2.14 Å"}, {"atom": "N1", "spin": 0.29, "from_the_added_atom_angstrom": 2.9, "bonds": "N at 1.16, Si at 1.78 Å"}], "other_minima": [{"uncorrected_energy_over_this_in_hse06_ev": -0.1, "unpaired_electrons": 1, "carriers": "some trapped elsewhere in the film"}], "unpaired_electrons_tried_in_either_method": [1, 3], "starts": {"HSE06": 4, "r²SCAN": 16}, "largest_force_ev_per_angstrom": 0.026, "relaxed_positions_of_atoms_that_moved_over_0.15_angstrom": {"N1": [6.6, 7.21, 8.06], "N6": [0.29, 7.72, 3.65], "N8": [4.42, 7.62, 9.61], "N14": [7.32, 7.5, 7.19], "N17": [0.51, 8.83, 1.12], "N20": [6.79, 1.56, 5.88], "N21": [6.27, 9.2, 9.95], "N23": [9.57, 8.48, 8.15], "N24": [2.71, 9.24, 2.69], "N35": [4.51, 7.36, 1.47], "N38": [4.54, 11.02, 5.39], "N39": [4.06, 0.57, 2.49], "N41": [6.79, 0.3, 3.24], "N42": [5.34, 8.88, 3.59], "O46": [9.52, 8.41, 5.63], "O50": [2.29, 10.41, 7.12], "O56": [7.47, 10.43, 1.02], "O61": [7.11, 6.81, 4.7], "Si68": [4.92, 8.64, 10.97], "Si70": [3.18, 10.55, 1.62], "Si73": [5.09, 10.64, 3.77], "Si85": [6.96, 8.35, 4.1], "Si87": [3.91, 10.4, 6.9], "Si92": [8.17, 5.59, 5.12], "Si94": [7.68, 0.7, 1.81], "Si95": [9.9, 8.74, 4.1], "Si97": [5.47, 8.46, 8.64], "Ag110": [7.23, 9.43, 6.27]}}, {"charge": "−1", "unpaired_electrons": 2, "carriers": "on or beside the defect", "lowest_of_the_charges_tried_at_fermi_levels": "above 2.63 eV and below 3.10 eV", "formation_energy_in_r2scan_ev": 8.57, "correction_included_in_hse06_ev": 0.05, "bonds_of_the_added_Ag": "N at 2.23, N at 2.27, Si at 2.35, Si at 2.38 Å", "new_bonds_between_anions": ["N1–N14 at 1.23 Å"], "atoms_with_most_spin": [{"atom": "N14", "spin": 0.91, "from_the_added_atom_angstrom": 2.2, "bonds": "N at 1.23, Ag at 2.23 Å"}, {"atom": "N1", "spin": 0.39, "from_the_added_atom_angstrom": 2.3, "bonds": "N at 1.23, Si at 1.71, Ag at 2.27 Å"}, {"atom": "Ag110", "spin": 0.16}, {"atom": "Si97", "spin": 0.12, "from_the_added_atom_angstrom": 2.9, "bonds": "O at 1.65, N at 1.69, N at 1.71, N at 1.72 Å"}], "unpaired_electrons_tried_in_either_method": [0, 2], "starts": {"HSE06": 1, "r²SCAN": 26}, "largest_force_ev_per_angstrom": 0.044, "relaxed_positions_of_atoms_that_moved_over_0.15_angstrom": {"N1": [6.85, 7.64, 7.88], "N6": [0.28, 7.72, 3.64], "N8": [4.57, 7.62, 9.57], "N14": [6.69, 7.06, 6.81], "N17": [0.51, 8.83, 1.1], "N20": [6.79, 1.54, 5.9], "N23": [9.59, 8.5, 8.13], "N24": [2.69, 9.25, 2.7], "N33": [9.18, 5.85, 6.54], "N38": [4.53, 11.02, 5.4], "N39": [4.08, 0.56, 2.49], "N41": [6.81, 0.26, 3.32], "N42": [5.32, 8.88, 3.55], "O46": [9.51, 8.42, 5.6], "O50": [2.25, 10.46, 7.09], "O56": [7.53, 10.42, 1.08], "O61": [7.08, 6.68, 4.38], "Si68": [4.95, 8.65, 10.94], "Si70": [3.18, 10.55, 1.63], "Si73": [5.11, 10.64, 3.79], "Si85": [6.95, 8.29, 4.03], "Si92": [8.13, 5.59, 5.09], "Si94": [7.68, 0.69, 1.88], "Si95": [9.89, 8.74, 4.07], "Si96": [1.01, 9.03, 2.75], "Si97": [5.59, 8.56, 8.6], "Ag110": [7.12, 9.17, 6.23]}}, {"charge": "−2", "unpaired_electrons": 1, "carriers": "on or beside the defect", "lowest_of_the_charges_tried_at_fermi_levels": "above 3.10 eV", "formation_energy_in_r2scan_ev": 10.97, "correction_included_in_hse06_ev": 0.54, "bonds_of_the_added_Ag": "N at 2.09, Si at 2.32, Si at 2.34 Å", "new_bonds_between_anions": ["N1–N14 at 1.28 Å"], "atoms_with_most_spin": [{"atom": "N14", "spin": 0.53, "from_the_added_atom_angstrom": 2.1, "bonds": "N at 1.28, Si at 1.99, Ag at 2.09 Å"}, {"atom": "N1", "spin": 0.34, "from_the_added_atom_angstrom": 2.4, "bonds": "N at 1.28, Si at 1.72 Å"}], "other_minima": [{"uncorrected_energy_over_this_in_hse06_ev": 0.05, "unpaired_electrons": 1}], "unpaired_electrons_tried_in_either_method": [1], "starts": {"HSE06": 2, "r²SCAN": 18}, "largest_force_ev_per_angstrom": 0.037, "relaxed_positions_of_atoms_that_moved_over_0.15_angstrom": {"N1": [6.86, 7.38, 7.67], "N6": [0.29, 7.74, 3.64], "N9": [7.05, 4.28, 5.33], "N14": [6.92, 7.08, 6.43], "N17": [0.52, 8.83, 1.1], "N20": [6.78, 1.61, 5.87], "N21": [6.36, 9.23, 9.9], "N23": [9.58, 8.51, 8.15], "N24": [2.69, 9.26, 2.64], "N38": [4.52, 11.03, 5.37], "N39": [4.1, 0.58, 2.45], "N41": [6.82, 0.28, 3.33], "N42": [5.31, 8.92, 3.47], "O46": [9.54, 8.41, 5.62], "O49": [8.56, 10.71, 9.28], "O50": [2.29, 10.44, 7.1], "O56": [7.49, 10.43, 1.06], "O61": [6.89, 6.61, 4.12], "Si70": [3.23, 10.55, 1.58], "Si73": [5.12, 10.66, 3.77], "Si85": [6.88, 8.23, 3.95], "Si87": [3.93, 10.38, 6.9], "Si88": [7.54, 3.02, 6.36], "Si92": [7.9, 5.8, 5.27], "Si94": [7.67, 0.69, 1.89], "Si96": [1.01, 9.05, 2.74], "Ag110": [7.1, 9.13, 6.1]}}]}